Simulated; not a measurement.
{"formula": "La10In3Sn3", "space_group": "P-62m", "property": "magnetic ground state among collinear orders", "method": {"name": "r²SCAN", "program": "dft", "known_error": "On metals with no moment on V to Ni or in an f shell in our tests, it told rightly whether a magnet has a net moment or is an antiferromagnet in 4 of 7, gave moments to 7 of 18 that have no magnetic order, and made weak magnets' moments several times too large. Its competing phases and elements may have used any of our builds. Put on one zero, their energies agreed within 0.13 meV per atom in nine of ten, but about one magnetic run in fifty ended in another state."}, "notes": ["The moments are spins alone, and a site's is that within a sphere whose radius is about 0.4 of its atom's shortest bond.", "A label such as La1 counts that element's sites, in the structure's order.", "The values with spin–orbit coupling rest on a further run, with no atom moved and the spins started along c. All the others leave it out.", "The polarisation is averaged over about 0.1 eV.", "r²SCAN can give a metal moments that are too large, or that the real one lacks, and can choose the wrong order."], "caution": "Some of these results are doubtful; see the notes after them.", "values": {"magnetic_order": "ferromagnetic", "kind_of_order_is_decided_in_this_method": false, "net_moment_μB_per_formula_unit": 4.33, "magnetisation_T": 0.09, "site_moments_μB": {"La1": 0.11, "La2": 0.23, "La3": 0.14, "Sn": -0.04}, "spin_polarisation_at_fermi_level_percent": 18, "with_spin_orbit": {"sizes_of_spin_moments_μB": {"La": {"from": 0.12, "to": 0.24}}, "net_spin_moment_μB_per_formula_unit": 4.68}, "without_it_on_the_same_k_points": {"sizes_of_spin_moments_μB": {"La": {"from": 0.13, "to": 0.24}}, "net_spin_moment_μB_per_formula_unit": 4.72}, "list_of_orders": [{"order": "parallel spins", "energy_meV_per_magnetic_atom": 0}, {"order": "spins opposed in none of the La2–La2 pairs at 6.36 Å and all at 6.92 Å", "energy_meV_per_magnetic_atom": 1.4}, {"order": "spins opposed in 2/3 of the La2–La2 pairs at 6.36 Å and none at 6.92 Å", "energy_meV_per_magnetic_atom": 4.4}, {"order": "spins opposed in half of the La2–La2 pairs at 6.36 Å and all at 6.92 Å (0.2 μB on only 2/3 of the La)", "energy_meV_per_magnetic_atom": 10.3}]}, "structure": {"cell": {"a": 9.653, "c": 6.919}, "sites": [["La", "3f", 0.2668, 0, 0], ["La", "3g", 0.7475, 0, 0.5], ["La", "4h", "1/3", "2/3", 0.2674], ["In", "3f", 0.6183, 0, 0], ["Sn", "3g", 0.3858, 0, 0.5]], "relaxed_in": "r²SCAN", "starting_structure": "a calculated one from the Alexandria database"}, "ground_state": {"method": "r²SCAN", "program": "dft", "energy_above_hull_meV_per_atom": 38}, "notes_on_the_results": {"notes": ["By their coarse meshes of k-points, the list's energies can be several meV off.", "The magnetic order is undecided, since the lowest states are too close to rank with confidence. One of them has opposed spins and no net moment, and the values are for another.", "This is the lowest state found from seven collinear starts. The list's distances and energies, per magnetic atom, are from rougher runs with fewer k-points, on the structure relaxed from parallel spins. With the full k-points, and relaxed only where that promised a gain, the best other state lies 1.8 meV per magnetic atom higher. Most of the moment lies outside the spheres of the atoms that count as magnetic, so these energies aren't couplings between those atoms' spins. The list leaves out the state without moments, which lies at +57. The atoms that count as magnetic here are 7/10 of the La."]}}